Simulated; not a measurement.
{"series": "Rh(CH3C(O)CHC(CH2)O)(acac)* → Rh(acac)* + CH3C(O)CHC(CH2)O* (acac is acetylacetonate, C5H7O2) on Rh(111)", "what_changes": "the layer that covers the face", "about": "These values are gathered from the members' own records, and the series may have further members that aren't given here. A pair of members is compared in the methods that have both. The methods disagree on it if two put it in opposite orders, each by more than any stated margin, and it's otherwise too close to tell if one is within that margin. Signs are counted likewise. A percentage is null where the mean size is within the margin. Agreement between methods doesn't show that they're right.", "quantities": [{"quantity": "the top above the reactants, in eV", "methods_and_checks": ["Plane-wave PAW DFT. rev-vdW-DF2 made the structures and vibrations, from starts that learned potentials proposed, and r²SCAN+rVV10, optB88-vdW and RPBE are single points on those structures. optB88-vdW is close kin to rev-vdW-DF2, so their agreement shows little. RPBE has no dispersion, so it binds large fragments too weakly, to the slab and to each other. A star marks what is adsorbed. Energies are electronic, with no zero-point energy unless they say so. PET-MAD ran with D3 dispersion. A covered cell keeps its whole layer, and no barrier to getting through that is counted. Against 15 barriers of small molecules on Ru, Rh, Ir and NiAl, derived from measurements (three are those of functionals that match molecular beams, one of them RPBE), the mean absolute error was 0.41 eV (46% of the mean size) in rev-vdW-DF2, 0.50 (55%) in r²SCAN+rVV10, 0.35 (39%) in optB88-vdW and 0.16 (18%) in RPBE. On average rev-vdW-DF2 put the 7 from the gas 0.56 eV (77%) too low, the 5 splittings on the surface 0.29 eV (31%) too low and the 3 recombinations 0.28 eV (22%) too high. In rev-vdW-DF2, 29 differences between them of over 0.2 eV (0.87 on average) were 58% off, and 86% had the right sign. So rev-vdW-DF2 missed our pass mark (0.2 eV and 25%, with differences under 50% off and 85% right in sign). RPBE met it. Trends between faces are barely tested. No measured case had a halogen, a precursor or a large ligand, or was on Mo or a silicide. That check is of clean faces. Among spectators only two values were checked, water's binding among O on Ru and CO's barrier to burning among O on Rh (with 0.44 of a layer, against the measured 0.5), and the mean absolute error was 0.18 eV (20% of the mean size) in rev-vdW-DF2, 0.33 (37%) in r²SCAN+rVV10, 0.18 (21%) in optB88-vdW and 0.27 (30%) in RPBE. These are too few for a pass."], "members": [{"member": "none", "note": "The reactants are still whole on both sides of this saddle, so it only changes how they're bound.", "rev-vdW-DF2": 1.29, "r²SCAN+rVV10": 1.36, "optB88-vdW": 1.26, "RPBE": 1.07}, {"member": "I*, 4 in the cell, or 2.5 a nm²", "rev-vdW-DF2": 1.38, "r²SCAN+rVV10": 1.55, "optB88-vdW": 1.39, "RPBE": 1.0}], "agreement": {"margin": 0.05, "all methods but RPBE": {"on_each_member's_sign": {"agree": 2, "disagree": 0}, "on_each_pair's_order": {"agree": 1, "disagree": 0}}, "all methods": {"on_each_member's_sign": {"agree": 2, "disagree": 0}, "on_each_pair's_order": {"agree": 0, "disagree": 1}}, "r²SCAN+rVV10 against rev-vdW-DF2": {"on_each_member's_sign": {"agree": 2, "disagree": 0}, "on_each_pair's_order": {"agree": 1, "disagree": 0}, "mean_difference": 0.12, "mean_absolute_difference_as_percent_of_the_mean_size": 9.0, "mean_absolute_difference_in_changes_between_members_as_percent_of_their_mean_size": 111.1}, "optB88-vdW against rev-vdW-DF2": {"on_each_member's_sign": {"agree": 2, "disagree": 0}, "on_each_pair's_order": {"agree": 1, "disagree": 0}, "mean_difference": -0.01, "mean_absolute_difference_as_percent_of_the_mean_size": 1.5, "mean_absolute_difference_in_changes_between_members_as_percent_of_their_mean_size": 44.4}, "RPBE against rev-vdW-DF2": {"on_each_member's_sign": {"agree": 2, "disagree": 0}, "on_each_pair's_order": {"agree": 0, "disagree": 1}, "mean_difference": -0.3, "mean_absolute_difference_as_percent_of_the_mean_size": 22.5, "mean_absolute_difference_in_changes_between_members_as_percent_of_their_mean_size": 177.8}}}]}